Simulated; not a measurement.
{"formula": "Bi3O4Cl", "space_group": "P4/mmm", "property": "relaxed structure and ground state", "method": {"name": "rVV10", "program": "VASP 6.6.1", "in_general": "The crystal is relaxed with density functional theory in VASP, a plane-wave PAW code, using rVV10, a nonlocal van der Waals functional, with spin. DFT starts from a learned potential's guess (PET-MAD or PET-OMat) where that lies near the starting structure, and from the starting structure too where the guess goes far. A few collinear magnetic orders are tried wherever a moment survives, and the relaxation keeps the starting symmetry unless such an order lowers it. All this is at 0 K, for perfectly ordered crystals, without zero-point energy, spin–orbit coupling or a Hubbard U. VASP gives the energies, forces and stresses, and our own optimiser moves the atoms and the cell, with the stress corrected for the finite cutoff.", "caveats": ["Spin–orbit coupling, which is left out, may narrow or close this gap. In our tests on 266 insulators with bismuth, pooled over methods from PBE and r²SCAN to hybrids and G₀W₀, it took 0.45 eV off the gap in the median, and up to 1.7."]}, "values": {"volume_Å3_per_atom": 18.09, "density_g_per_cm3": 8.33, "formation_energy_eV_per_atom": -1.424, "band_gap_eV": 0.73, "least_direct_gap_eV": 1.41, "magnetic_order": "none"}, "structure": {"cell": {"a": 3.98, "c": 9.139}, "sites": [["Bi", "1a", 0, 0, 0], ["Bi", "2h", 0.5, 0.5, 0.2861], ["O", "4i", 0, 0.5, 0.165], ["Cl", "1b", 0, 0, 0.5]], "relaxed_in": "rVV10", "starting_structure": "a measured one from the Crystallography Open Database", "before_relaxation": {"space_group": "C2/c", "cell": {"a": 19.281, "b": 5.648, "c": 5.695, "beta": 105.65}, "sites": [["Bi", "4e", 0, 0.7075, 0.25], ["Bi", "8f", 0.1466, 0.2078, 0.4332], ["O", "8f", 0.0651, 0.4337, 0.4794], ["O", "8f", 0.0931, 0.0381, 0.1074], ["Cl", "4c", 0.25, 0.25, 0]]}}, "measured": ["The calculation began from the structure of COD 8101670 (Zeitschrift für Kristallographie - New Crystal Structures 213, 695, 1998)."], "notes_on_the_results": {"notes": ["Relaxed Bi₃O₄Cl: space group P4/mmm, 8 atoms in the primitive cell, 18.09 Å³ per atom, 8.33 g/cm³", "The crystal began in space group C2/c with 16 atoms in the primitive cell, and ended within 0.03 Å of this higher symmetry.", "Neighbours: Bi1 has 8 O at 2.50 Å [BiO₈ cube]. Bi2 has 4 O at 2.28 Å and 4 Cl at 3.43 Å. O has 4 Bi (2 at 2.28 and 2 at 2.50 Å). Cl has 8 Bi at 3.43 Å. The shortest Bi–Bi distance is 3.84 Å.", "DFT ends in this structure from a learned potential's guess, which lay near the starting structure.", "Formation energy: −1.424 eV per atom, from rhombohedral Bi (space group R-3m), O₂ molecules and Cl₂ molecules.", "Magnetism: no moments survive from a start with parallel spins.", "Band gap (rVV10): 0.73 eV, indirect, from R to Γ. The least direct gap is 1.41 eV, at Γ. Spin–orbit coupling, which is left out, may narrow or close this gap. In our tests on 266 insulators with bismuth, pooled over methods from PBE and r²SCAN to hybrids and G₀W₀, it took 0.45 eV off the gap in the median, and up to 1.7."]}, "run_times": {"this_calculation": ["VASP, rVV10 single point (16 atoms, 20 k-points, spin-polarised, light settings): 2.0 min on 32 vCPUs (AMD EPYC).", "VASP, rVV10 single point (8 atoms, 32 k-points, spin-polarised, light settings): 38 s on 16 vCPUs (Intel Xeon).", "The learned potential PET-OMat, finite-difference Hessian to precondition DFT's relaxation, 5 runs: from 9 s (16 atoms) to 11 s (8 atoms) on 4 vCPUs (Intel Xeon), summing to 51 s.", "VASP, rVV10 relaxation, 3 runs (16 atoms): from 3.2 min (32 k-points, 3 steps) to 16 min (20 k-points, 17 steps) on 32 vCPUs, summing to 25 min.", "VASP, rVV10 relaxation, 2 runs (8 atoms, 3 steps): 1.8 min (64 k-points) and 2.5 min (128 k-points) on 16 vCPUs (AMD EPYC).", "VASP, rVV10 single point with band energies (8 atoms, 128 k-points, bands at 135 k-points): 2.0 min on 16 vCPUs (AMD EPYC).", "Together these used 16 vCPU-hours."]}}